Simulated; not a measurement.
{"formula": "Li2Tl2PuS4", "space_group": "C2/m", "property": "Bader charges", "method": {"name": "r²SCAN, with Bader's analysis of the density", "program": "our DFT code", "known_error": "In our tests on over 100 crystals, our DFT code's and VASP's mean charges of an element differed by 0.01 e in the median, and by about 0.3 e at most, in perchlorates, where our DFT code's match a calculation with all the electrons."}, "notes": ["Sites are numbered by element in the order of the structure's list, and are given only where an element's atoms differ by 0.05 e or more.", "A Bader charge is not an oxidation state: in a salt it's usually smaller, and in an alloy it also counts how the atoms share the space.", "Our own script averages the atoms' charges, and gives any maximum of the density on a bond between two like atoms of a non-metal or metalloid to those atoms.", "The values leave out spin–orbit coupling.", "The remaining notes are on the crystal's structure and ground state.", "A partly filled 5f shell has several states in r²SCAN, and a calculation can end in one that is up to 0.1 eV per atom above the lowest, with another gap and another ranking of the magnetic orders.", "r²SCAN puts the filled 5f levels of plutonium too high and the empty ones too low, so the real gap may be much wider than r²SCAN's.", "With spin–orbit coupling a gap in r²SCAN is usually too narrow, so it needn't be nearer the real one than the gap without.", "r²SCAN can choose the wrong magnetic order, or give one to a crystal that really has none."], "caution": "The crystal's structure or ground state is in some doubt; see the notes after the results.", "structure": {"cell": {"a": 14.76, "b": 4.098, "c": 7.407, "beta": 110.7}, "sites": [["Li", "4i", 0.3177, 0, 0.0124], ["Tl", "4i", 0.1399, 0, 0.5599], ["Pu", "2a", 0, 0, 0], ["S", "4i", 0.1957, 0, 0.1703], ["S", "4i", 0.4842, 0, 0.227]], "relaxed_in": "r²SCAN", "starting_structure": "a calculated one from the Alexandria database"}, "values": {"mean_charges_e": {"Li": 0.87, "Tl": 0.62, "Pu": 1.95, "S": -1.23}, "charges_of_unlike_sites_e": {"S1": -1.32, "S2": -1.15}, "mean_basin_volumes_Å3": {"Li": 3.4, "Tl": 30.6, "Pu": 18.8, "S": 30.7}}, "ground_state": {"method": "r²SCAN", "program": "our DFT code", "energy_above_hull_meV_per_atom": 27, "magnetic_order": "ferromagnetic"}, "notes_on_the_results": {"notes": ["The remaining notes are on the crystal's structure and ground state.", "The ground state's moments on plutonium are the spins alone, without the orbital moments that spin–orbit coupling brings. The real moments on plutonium, and their order, may be quite different, or they may vanish."]}, "run_times": {"this_property": ["Our DFT code, r²SCAN single point with Bader charges (9 atoms, 240 k-points, spin-polarised): 61 s on 16 vCPUs (Intel Xeon)."]}}